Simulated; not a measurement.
{"material": "amorphous B₂Ti₂O₇ on 4H-SiC", "family": "amorphous insulators on GaN and silicon carbide", "design": {"channel": "4H-SiC", "host": "B", "guest": "Ti", "share": 0.5, "nitrogen": 0}, "what": "one periodic stack of amorphous B₂Ti₂O₇ and 4H-SiC(0001), with two interfaces", "formula": "Ti20B20C120H24O82Si120", "method": "Quenched from the melt with the learned potential PET-MAD, and partly relaxed in r²SCAN with the channel's inner planes held. The barriers use this stack's line-up, HSE06 edges for the channel, and dielectric-dependent PBE0 edges for the vibrating glass. The channel is two mirrored halves, whose backs are capped with hydrogen and face each other across a gap.", "check_against_measurements": {"summary": "Barriers for holes were compared with 18 photoemission values from three groups, mostly of simple oxides on GaN. A change of insulator within one group's values was 0.63 eV off, against 1.03 eV for predicting no change, but among the metal oxides alone it was hardly better than predicting no change. Barriers for electrons failed the same check (1.6 eV off, no better than no change), and oxynitrides, the interface's own dipole and the other properties are unchecked.", "properties": {"barrier for holes": {"bar": "missed, with an error in a change of 0.63 eV, where 0.5 was allowed and predicting no change gives 1.03", "least_change_taken_as_resolved": "0.65 eV"}}, "failed": {"barrier for electrons": "an error in a change of 1.63 eV, against a bar of 0.50 and 1.60 for predicting no change"}}, "known_limit": "Against 12 measured cases on GaN and SiC, ten of this method's conduction edges were within about 0.8 eV, as often high as low. MgO's was about 3 eV too low, and that of an oxide of Al and Ti 1.5 eV too high. So a change in the barrier for electrons between insulators was no better than predicting none.", "caveats": ["By our own rule, a cell is partly crystallised if its cations' strongest Bragg peak is over half a perfect crystal's. Glassy ones have 0.15 to 0.4 of it, and some lie between.", "The hybrid's gaps of these glasses can miss those of real films by about 2 eV either way. Silica's is 9.9 eV against a measured 8.9 (Afanas'ev and Stesmans, 2000), and MgO's barriers on GaN are 2.3 eV for holes and 0.1 for electrons, against a measured 1.2 and 2.8 (Supardan and colleagues, 2019)."], "quench_ps": 14.1, "partly_crystallised": false, "strongest_bragg_peak_of_the_cations": 0.19, "barriers_ev": {"electrons": -0.041, "holes": 3.076}, "r2scan_gap_at_one_k_point_ev": 1.214, "largest_force_left_ev_angstrom": 0.532, "structure_from_learned_potential": {"lattice_angstrom": [[9.228, 5.328, 0.0], [-9.228, 5.328, 0.0], [0.0, 0.0, 47.434]], "sites_fractional": [["Si", 0.9987, 0.5004, 0.5772], ["Si", 0.1657, 0.8368, 0.5768], ["Si", 0.9967, 0.9997, 0.5773], ["Si", 0.1663, 0.3374, 0.5783], ["Si", 0.3315, 0.6682, 0.5761], ["Si", 0.3394, 0.1726, 0.5757], ["Si", 0.4916, 0.5033, 0.5795], ["Si", 0.6669, 0.8331, 0.5776], ["Si", 0.4943, 0.9994, 0.5787], ["Si", 0.6633, 0.3368, 0.5762], ["Si", 0.8338, 0.6655, 0.5778], ["Si", 0.8302, 0.1674, 0.578], ["C", 0.1645, 0.6691, 0.5641], ["C", 0.3322, 0.0021, 0.5635], ["C", 0.167, 0.1681, 0.5658], ["C", 0.3298, 0.5015, 0.5633], ["C", 0.5006, 0.836, 0.5649], ["C", 0.4995, 0.3405, 0.5635], ["C", 0.6652, 0.6652, 0.5653], ["C", 0.8317, 0.0018, 0.5641], ["C", 0.6628, 0.167, 0.5651], ["C", 0.832, 0.4997, 0.564], ["C", 0.9978, 0.8336, 0.5642], ["C", 0.9976, 0.3326, 0.5646], ["Si", 0.1662, 0.6669, 0.5245], ["Si", 0.3334, 0.0002, 0.5243], ["Si", 0.1667, 0.1671, 0.5251], ["Si", 0.3329, 0.5, 0.5245], ["Si", 0.5004, 0.8341, 0.5249], ["Si", 0.4999, 0.3353, 0.5243], ["Si", 0.666, 0.6659, 0.5253], ["Si", 0.8329, 0.0003, 0.5247], ["Si", 0.6658, 0.1662, 0.525], ["Si", 0.833, 0.5, 0.5245], ["Si", 0.9994, 0.8333, 0.5246], ["Si", 0.9997, 0.3331, 0.5249], ["C", 0.1667, 0.5, 0.5115], ["C", 0.3333, 0.8333, 0.5115], ["C", 0.1667, 1.0, 0.5115], ["C", 0.3333, 0.3333, 0.5115], ["C", 0.5, 0.6667, 0.5115], ["C", 0.5, 0.1667, 0.5115], ["C", 0.6667, 0.5, 0.5115], ["C", 0.8333, 0.8333, 0.5115], ["C", 0.6667, 1.0, 0.5115], ["C", 0.8333, 0.3333, 0.5115], ["C", 0.0, 0.6667, 0.5115], ["C", 0.0, 0.1667, 0.5115], ["Si", 0.1667, 0.5, 0.4716], ["Si", 0.3333, 0.8333, 0.4716], ["Si", 0.1667, 1.0, 0.4716], ["Si", 0.3333, 0.3333, 0.4716], ["Si", 0.5, 0.6667, 0.4716], ["Si", 0.5, 0.1667, 0.4716], ["Si", 0.6667, 0.5, 0.4716], ["Si", 0.8333, 0.8333, 0.4716], ["Si", 0.6667, 1.0, 0.4716], ["Si", 0.8333, 0.3333, 0.4716], ["Si", 0.0, 0.6667, 0.4716], ["Si", 0.0, 0.1667, 0.4716], ["C", 0.1667, 0.6667, 0.4583], ["C", 0.3333, 0.0, 0.4583], ["C", 0.1667, 0.1667, 0.4583], ["C", 0.3333, 0.5, 0.4583], ["C", 0.5, 0.8333, 0.4583], ["C", 0.5, 0.3333, 0.4583], ["C", 0.6667, 0.6667, 0.4583], ["C", 0.8333, 0.0, 0.4583], ["C", 0.6667, 0.1667, 0.4583], ["C", 0.8333, 0.5, 0.4583], ["C", 0.0, 0.8333, 0.4583], ["C", 0.0, 0.3333, 0.4583], ["Si", 0.1667, 0.6667, 0.4185], ["Si", 0.3333, 0.0, 0.4185], ["Si", 0.1667, 0.1667, 0.4185], ["Si", 0.3333, 0.5, 0.4185], ["Si", 0.5, 0.8333, 0.4185], ["Si", 0.5, 0.3333, 0.4185], ["Si", 0.6667, 0.6667, 0.4185], ["Si", 0.8333, 0.0, 0.4185], ["Si", 0.6667, 0.1667, 0.4185], ["Si", 0.8333, 0.5, 0.4185], ["Si", 0.0, 0.8333, 0.4185], ["Si", 0.0, 0.3333, 0.4185], ["C", 1.0, 0.5, 0.4053], ["C", 0.1667, 0.8333, 0.4053], ["C", 0.0, 0.0, 0.4053], ["C", 0.1667, 0.3333, 0.4053], ["C", 0.3333, 0.6667, 0.4053], ["C", 0.3333, 0.1667, 0.4053], ["C", 0.5, 0.5, 0.4053], ["C", 0.6667, 0.8333, 0.4053], ["C", 0.5, 1.0, 0.4053], ["C", 0.6667, 0.3333, 0.4053], ["C", 0.8333, 0.6667, 0.4053], ["C", 0.8333, 0.1667, 0.4053], ["Si", 1.0, 0.5, 0.3654], ["Si", 0.1667, 0.8333, 0.3654], ["Si", 0.0, 0.0, 0.3654], ["Si", 0.1667, 0.3333, 0.3654], ["Si", 0.3333, 0.6667, 0.3654], ["Si", 0.3333, 0.1667, 0.3654], ["Si", 0.5, 0.5, 0.3654], ["Si", 0.6667, 0.8333, 0.3654], ["Si", 0.5, 1.0, 0.3654], ["Si", 0.6667, 0.3333, 0.3654], ["Si", 0.8333, 0.6667, 0.3654], ["Si", 0.8333, 0.1667, 0.3654], ["C", 0.1667, 0.6667, 0.3521], ["C", 0.3333, 0.0, 0.3521], ["C", 0.1667, 0.1667, 0.3521], ["C", 0.3333, 0.5, 0.3521], ["C", 0.5, 0.8333, 0.3521], ["C", 0.5, 0.3333, 0.3521], ["C", 0.6667, 0.6667, 0.3521], ["C", 0.8333, 0.0, 0.3521], ["C", 0.6667, 0.1667, 0.3521], ["C", 0.8333, 0.5, 0.3521], ["C", 0.0, 0.8333, 0.3521], ["C", 0.0, 0.3333, 0.3521], ["H", 0.1667, 0.6667, 0.3296], ["H", 0.3333, 0.0, 0.3296], ["H", 0.1667, 0.1667, 0.3296], ["H", 0.3333, 0.5, 0.3296], ["H", 0.5, 0.8333, 0.3296], ["H", 0.5, 0.3333, 0.3296], ["H", 0.6667, 0.6667, 0.3296], ["H", 0.8333, 0.0, 0.3296], ["H", 0.6667, 0.1667, 0.3296], ["H", 0.8333, 0.5, 0.3296], ["H", 0.0, 0.8333, 0.3296], ["H", 0.0, 0.3333, 0.3296], ["Si", 0.9989, 0.5001, 0.9999], ["Si", 0.1665, 0.8384, 1.0], ["Si", 0.9985, 0.0031, 0.0002], ["Si", 0.1654, 0.3362, 0.0006], ["Si", 0.3345, 0.6711, 0.9985], ["Si", 0.3399, 0.173, 0.0008], ["Si", 0.5002, 0.5035, 0.0014], ["Si", 0.6666, 0.8344, 0.0009], ["Si", 0.5014, 0.997, 0.9989], ["Si", 0.6601, 0.3324, 0.999], ["Si", 0.8314, 0.6676, 0.9997], ["Si", 0.8321, 0.1692, 0.9999], ["C", 0.1661, 0.6697, 0.0122], ["C", 0.3354, 0.0023, 0.0128], ["C", 0.1686, 0.1686, 0.0127], ["C", 0.3326, 0.5034, 0.0129], ["C", 0.4998, 0.8328, 0.0138], ["C", 0.5009, 0.3378, 0.0146], ["C", 0.6675, 0.6686, 0.0144], ["C", 0.8326, 0.0026, 0.0134], ["C", 0.6644, 0.1677, 0.0125], ["C", 0.8305, 0.4994, 0.012], ["C", 0.9984, 0.8349, 0.0129], ["C", 0.9988, 0.3346, 0.0143], ["Si", 0.1668, 0.6672, 0.0525], ["Si", 0.334, 0.0002, 0.0528], ["Si", 0.167, 0.1669, 0.0529], ["Si", 0.3332, 0.501, 0.0529], ["Si", 0.4997, 0.833, 0.053], ["Si", 0.5004, 0.3341, 0.0536], ["Si", 0.6669, 0.6669, 0.0535], ["Si", 0.8331, 0.0006, 0.0531], ["Si", 0.6661, 0.1668, 0.0526], ["Si", 0.8324, 0.4995, 0.0525], ["Si", 0.9995, 0.8334, 0.0529], ["Si", 0.9996, 0.3335, 0.0533], ["C", 0.1667, 0.5, 0.0662], ["C", 0.3333, 0.8333, 0.0662], ["C", 0.1667, 1.0, 0.0662], ["C", 0.3333, 0.3333, 0.0662], ["C", 0.5, 0.6667, 0.0662], ["C", 0.5, 0.1667, 0.0662], ["C", 0.6667, 0.5, 0.0662], ["C", 0.8333, 0.8333, 0.0662], ["C", 0.6667, 1.0, 0.0662], ["C", 0.8333, 0.3333, 0.0662], ["C", 0.0, 0.6667, 0.0662], ["C", 0.0, 0.1667, 0.0662], ["Si", 0.1667, 0.5, 0.1062], ["Si", 0.3333, 0.8333, 0.1062], ["Si", 0.1667, 1.0, 0.1062], ["Si", 0.3333, 0.3333, 0.1062], ["Si", 0.5, 0.6667, 0.1062], ["Si", 0.5, 0.1667, 0.1062], ["Si", 0.6667, 0.5, 0.1062], ["Si", 0.8333, 0.8333, 0.1062], ["Si", 0.6667, 1.0, 0.1062], ["Si", 0.8333, 0.3333, 0.1062], ["Si", 0.0, 0.6667, 0.1062], ["Si", 0.0, 0.1667, 0.1062], ["C", 0.1667, 0.6667, 0.1195], ["C", 0.3333, 0.0, 0.1195], ["C", 0.1667, 0.1667, 0.1195], ["C", 0.3333, 0.5, 0.1195], ["C", 0.5, 0.8333, 0.1195], ["C", 0.5, 0.3333, 0.1195], ["C", 0.6667, 0.6667, 0.1195], ["C", 0.8333, 0.0, 0.1195], ["C", 0.6667, 0.1667, 0.1195], ["C", 0.8333, 0.5, 0.1195], ["C", 0.0, 0.8333, 0.1195], ["C", 0.0, 0.3333, 0.1195], ["Si", 0.1667, 0.6667, 0.1593], ["Si", 0.3333, 0.0, 0.1593], ["Si", 0.1667, 0.1667, 0.1593], ["Si", 0.3333, 0.5, 0.1593], ["Si", 0.5, 0.8333, 0.1593], ["Si", 0.5, 0.3333, 0.1593], ["Si", 0.6667, 0.6667, 0.1593], ["Si", 0.8333, 0.0, 0.1593], ["Si", 0.6667, 0.1667, 0.1593], ["Si", 0.8333, 0.5, 0.1593], ["Si", 0.0, 0.8333, 0.1593], ["Si", 0.0, 0.3333, 0.1593], ["C", 1.0, 0.5, 0.1724], ["C", 0.1667, 0.8333, 0.1724], ["C", 0.0, 0.0, 0.1724], ["C", 0.1667, 0.3333, 0.1724], ["C", 0.3333, 0.6667, 0.1724], ["C", 0.3333, 0.1667, 0.1724], ["C", 0.5, 0.5, 0.1724], ["C", 0.6667, 0.8333, 0.1724], ["C", 0.5, 1.0, 0.1724], ["C", 0.6667, 0.3333, 0.1724], ["C", 0.8333, 0.6667, 0.1724], ["C", 0.8333, 0.1667, 0.1724], ["Si", 1.0, 0.5, 0.2123], ["Si", 0.1667, 0.8333, 0.2123], ["Si", 0.0, 0.0, 0.2123], ["Si", 0.1667, 0.3333, 0.2123], ["Si", 0.3333, 0.6667, 0.2123], ["Si", 0.3333, 0.1667, 0.2123], ["Si", 0.5, 0.5, 0.2123], ["Si", 0.6667, 0.8333, 0.2123], ["Si", 0.5, 1.0, 0.2123], ["Si", 0.6667, 0.3333, 0.2123], ["Si", 0.8333, 0.6667, 0.2123], ["Si", 0.8333, 0.1667, 0.2123], ["C", 0.1667, 0.6667, 0.2256], ["C", 0.3333, 0.0, 0.2256], ["C", 0.1667, 0.1667, 0.2256], ["C", 0.3333, 0.5, 0.2256], ["C", 0.5, 0.8333, 0.2256], ["C", 0.5, 0.3333, 0.2256], ["C", 0.6667, 0.6667, 0.2256], ["C", 0.8333, 0.0, 0.2256], ["C", 0.6667, 0.1667, 0.2256], ["C", 0.8333, 0.5, 0.2256], ["C", 0.0, 0.8333, 0.2256], ["C", 0.0, 0.3333, 0.2256], ["H", 0.1667, 0.6667, 0.2482], ["H", 0.3333, 0.0, 0.2482], ["H", 0.1667, 0.1667, 0.2482], ["H", 0.3333, 0.5, 0.2482], ["H", 0.5, 0.8333, 0.2482], ["H", 0.5, 0.3333, 0.2482], ["H", 0.6667, 0.6667, 0.2482], ["H", 0.8333, 0.0, 0.2482], ["H", 0.6667, 0.1667, 0.2482], ["H", 0.8333, 0.5, 0.2482], ["H", 0.0, 0.8333, 0.2482], ["H", 0.0, 0.3333, 0.2482], ["O", 0.1857, 0.1626, 0.7808], ["O", 0.9926, 0.5004, 0.6109], ["Ti", 0.136, 0.3034, 0.8987], ["O", 0.9526, 0.2591, 0.8221], ["O", 0.8473, 0.6635, 0.6119], ["Ti", 0.9689, 0.289, 0.7311], ["B", 0.6274, 0.2472, 0.7152], ["O", 0.9353, 0.1982, 0.7642], ["O", 0.4334, 0.7893, 0.7035], ["O", 0.2895, 0.2461, 0.8856], ["Ti", 0.4103, 0.83, 0.9367], ["O", 0.1205, 0.8496, 0.7847], ["O", 0.6888, 0.9745, 0.8287], ["O", 0.9583, 0.9957, 0.7996], ["Ti", 0.3069, 0.8696, 0.7054], ["Ti", 0.5472, 0.779, 0.7376], ["B", 0.9839, 0.2243, 0.8481], ["B", 0.0042, 0.5974, 0.7195], ["O", 0.8393, 0.1809, 0.9656], ["O", 0.3115, 0.9019, 0.668], ["O", 0.3292, 0.6662, 0.6104], ["O", 0.4834, 0.2899, 0.9228], ["O", 0.7205, 0.8848, 0.7207], ["O", 0.2043, 0.7947, 0.8379], ["O", 0.503, 0.2017, 0.6509], ["O", 0.6172, 0.6199, 0.912], ["B", 0.2194, 0.9489, 0.944], ["O", 0.9465, 0.0022, 0.6984], ["Ti", 0.6604, 0.6665, 0.949], ["O", 0.0512, 0.9623, 0.7403], ["O", 0.4604, 0.9494, 0.8128], ["O", 0.8019, 0.0317, 0.654], ["Ti", 0.2989, 0.5196, 0.6331], ["O", 0.7244, 0.8403, 0.8654], ["B", 0.8935, 0.677, 0.6397], ["O", 0.9794, 0.9884, 0.6116], ["O", 0.4273, 0.5815, 0.7153], ["O", 0.4705, 0.9966, 0.6128], ["O", 0.6804, 0.8309, 0.6119], ["O", 0.0205, 0.3738, 0.9117], ["O", 0.1378, 0.7104, 0.7134], ["B", 0.8295, 0.0094, 0.7092], ["O", 0.3406, 0.6856, 0.9641], ["Ti", 0.5502, 0.7324, 0.8829], ["B", 0.0583, 0.062, 0.9411], ["B", 0.7482, 0.5149, 0.722], ["O", 0.9825, 0.4643, 0.7266], ["O", 0.6975, 0.3901, 0.7067], ["O", 0.431, 0.0472, 0.8757], ["O", 0.3022, 0.4466, 0.916], ["Ti", 0.2919, 0.8468, 0.8744], ["O", 0.2975, 0.2842, 0.6777], ["O", 0.5109, 0.5132, 0.9668], ["Ti", 0.9972, 0.3329, 0.9485], ["Ti", 0.3077, 0.9831, 0.6351], ["O", 0.6513, 0.5361, 0.737], ["O", 0.5805, 0.6745, 0.7644], ["O", 0.9678, 0.6154, 0.6511], ["B", 0.6772, 0.631, 0.7587], ["O", 0.3785, 0.2796, 0.7361], ["O", 0.1796, 0.0494, 0.8249], ["O", 0.5518, 0.8294, 0.9157], ["O", 0.8896, 0.6227, 0.7203], ["B", 0.5157, 0.2491, 0.6233], ["Ti", 0.3156, 0.0896, 0.8969], ["B", 0.1153, 0.0804, 0.8036], ["Ti", 0.28, 0.1092, 0.7543], ["O", 0.1654, 0.8529, 0.9655], ["O", 0.4713, 0.8277, 0.8553], ["O", 0.6281, 0.3222, 0.9646], ["O", 0.6439, 0.335, 0.6109], ["O", 0.3798, 0.1841, 0.6103], ["O", 0.3382, 0.9753, 0.9291], ["O", 0.6215, 0.208, 0.7422], ["Ti", 0.261, 0.9349, 0.8139], ["O", 0.7011, 0.1628, 0.7908], ["O", 0.8256, 0.1656, 0.6122], ["O", 0.0313, 0.1478, 0.9242], ["O", 0.5035, 0.9769, 0.9653], ["O", 0.4625, 0.5033, 0.6131], ["O", 0.187, 0.052, 0.6998], ["B", 0.4957, 0.2706, 0.9511], ["O", 0.3419, 0.9875, 0.7356], ["O", 0.2016, 0.0647, 0.6504], ["O", 0.8594, 0.7623, 0.6561], ["O", 0.1353, 0.5243, 0.6508], ["B", 0.2282, 0.1359, 0.6745], ["O", 0.1721, 0.9183, 0.884], ["Ti", 0.5361, 0.0714, 0.7707], ["O", 0.6685, 0.8225, 0.9666], ["B", 0.0547, 0.9996, 0.7123], ["O", 0.8174, 0.6674, 0.9651], ["O", 0.57, 0.1462, 0.6939], ["O", 0.3907, 0.1038, 0.7841], ["B", 0.5324, 0.9137, 0.8322], ["O", 0.9921, 0.0091, 0.9661], ["O", 0.3672, 0.193, 0.9666], ["B", 0.4163, 0.6593, 0.6922], ["Ti", 0.9681, 0.8613, 0.7741], ["O", 0.1563, 0.0227, 0.9317], ["O", 0.5222, 0.8998, 0.7586], ["O", 0.4624, 0.5485, 0.87], ["B", 0.7843, 0.133, 0.6398], ["O", 0.8047, 0.6902, 0.7735], ["O", 0.154, 0.3392, 0.9666], ["O", 0.1723, 0.8509, 0.6113], ["O", 0.1733, 0.3529, 0.6124], ["B", 0.0353, 0.5468, 0.6381], ["Ti", 0.8427, 0.1256, 0.7973], ["B", 0.772, 0.9658, 0.8519], ["O", 0.1462, 0.3211, 0.7213], ["B", 0.6067, 0.1868, 0.6661], ["O", 0.2882, 0.7412, 0.9038], ["Ti", 0.8315, 0.8955, 0.6361], ["Ti", 0.4419, 0.429, 0.9007], ["O", 0.4074, 0.6138, 0.6663], ["Ti", 0.3261, 0.3741, 0.712], ["O", 0.1017, 0.3215, 0.8615], ["O", 0.9964, 0.4873, 0.9656], ["O", 0.8351, 0.1394, 0.7098], ["O", 0.8992, 0.0853, 0.8587], ["O", 0.7278, 0.2069, 0.6536]]}, "structure_after_r2scan": {"lattice_angstrom": [[9.228, 5.328, 0.0], [-9.228, 5.328, 0.0], [0.0, 0.0, 47.434]], "sites_fractional": [["Si", 0.9986, 0.4987, 0.5772], ["Si", 0.1657, 0.8324, 0.576], ["Si", 0.9975, 0.9983, 0.5772], ["Si", 0.1651, 0.3346, 0.5776], ["Si", 0.3322, 0.6659, 0.5764], ["Si", 0.3381, 0.1686, 0.5761], ["Si", 0.4913, 0.4998, 0.5793], ["Si", 0.6673, 0.8314, 0.5777], ["Si", 0.4963, 0.9973, 0.5779], ["Si", 0.6627, 0.3342, 0.5763], ["Si", 0.834, 0.6642, 0.578], ["Si", 0.8314, 0.1657, 0.5776], ["C", 0.165, 0.6657, 0.564], ["C", 0.3323, 0.9996, 0.5634], ["C", 0.1673, 0.1663, 0.5658], ["C", 0.3297, 0.4993, 0.5633], ["C", 0.501, 0.8333, 0.5649], ["C", 0.4985, 0.337, 0.5638], ["C", 0.6652, 0.6633, 0.5656], ["C", 0.832, 0.9998, 0.5642], ["C", 0.6642, 0.1659, 0.5651], ["C", 0.8317, 0.4983, 0.5645], ["C", 0.9982, 0.832, 0.5643], ["C", 0.9974, 0.3314, 0.5645], ["Si", 0.1662, 0.6661, 0.5244], ["Si", 0.3333, 1.0, 0.5242], ["Si", 0.1669, 0.1667, 0.5249], ["Si", 0.3328, 0.4997, 0.5244], ["Si", 0.5005, 0.8335, 0.5248], ["Si", 0.4996, 0.3347, 0.5244], ["Si", 0.666, 0.6654, 0.5253], ["Si", 0.8329, 0.9998, 0.5246], ["Si", 0.6661, 0.1662, 0.5249], ["Si", 0.8328, 0.4996, 0.5246], ["Si", 0.9993, 0.8329, 0.5245], ["Si", 0.9996, 0.333, 0.5247], ["C", 0.1667, 0.5, 0.5115], ["C", 0.3333, 0.8333, 0.5115], ["C", 0.1667, 1.0, 0.5115], ["C", 0.3333, 0.3333, 0.5115], ["C", 0.5, 0.6667, 0.5115], ["C", 0.5, 0.1667, 0.5115], ["C", 0.6667, 0.5, 0.5115], ["C", 0.8333, 0.8333, 0.5115], ["C", 0.6667, 1.0, 0.5115], ["C", 0.8333, 0.3333, 0.5115], ["C", 0.0, 0.6667, 0.5115], ["C", 0.0, 0.1667, 0.5115], ["Si", 0.1667, 0.5, 0.4716], ["Si", 0.3333, 0.8333, 0.4716], ["Si", 0.1667, 1.0, 0.4716], ["Si", 0.3333, 0.3333, 0.4716], ["Si", 0.5, 0.6667, 0.4716], ["Si", 0.5, 0.1667, 0.4716], ["Si", 0.6667, 0.5, 0.4716], ["Si", 0.8333, 0.8333, 0.4716], ["Si", 0.6667, 1.0, 0.4716], ["Si", 0.8333, 0.3333, 0.4716], ["Si", 0.0, 0.6667, 0.4716], ["Si", 0.0, 0.1667, 0.4716], ["C", 0.1667, 0.6667, 0.4583], ["C", 0.3333, 0.0, 0.4583], ["C", 0.1667, 0.1667, 0.4583], ["C", 0.3333, 0.5, 0.4583], ["C", 0.5, 0.8333, 0.4583], ["C", 0.5, 0.3333, 0.4583], ["C", 0.6667, 0.6667, 0.4583], ["C", 0.8333, 0.0, 0.4583], ["C", 0.6667, 0.1667, 0.4583], ["C", 0.8333, 0.5, 0.4583], ["C", 0.0, 0.8333, 0.4583], ["C", 0.0, 0.3333, 0.4583], ["Si", 0.1667, 0.6667, 0.4185], ["Si", 0.3333, 0.0, 0.4185], ["Si", 0.1667, 0.1667, 0.4185], ["Si", 0.3333, 0.5, 0.4185], ["Si", 0.5, 0.8333, 0.4185], ["Si", 0.5, 0.3333, 0.4185], ["Si", 0.6667, 0.6667, 0.4185], ["Si", 0.8333, 0.0, 0.4185], ["Si", 0.6667, 0.1667, 0.4185], ["Si", 0.8333, 0.5, 0.4185], ["Si", 0.0, 0.8333, 0.4185], ["Si", 0.0, 0.3333, 0.4185], ["C", 1.0, 0.5, 0.4053], ["C", 0.1667, 0.8333, 0.4053], ["C", 0.0, 0.0, 0.4053], ["C", 0.1667, 0.3333, 0.4053], ["C", 0.3333, 0.6667, 0.4053], ["C", 0.3333, 0.1667, 0.4053], ["C", 0.5, 0.5, 0.4053], ["C", 0.6667, 0.8333, 0.4053], ["C", 0.5, 1.0, 0.4053], ["C", 0.6667, 0.3333, 0.4053], ["C", 0.8333, 0.6667, 0.4053], ["C", 0.8333, 0.1667, 0.4053], ["Si", 1.0, 0.5, 0.3654], ["Si", 0.1667, 0.8333, 0.3654], ["Si", 0.0, 0.0, 0.3654], ["Si", 0.1667, 0.3333, 0.3654], ["Si", 0.3333, 0.6667, 0.3654], ["Si", 0.3333, 0.1667, 0.3654], ["Si", 0.5, 0.5, 0.3654], ["Si", 0.6667, 0.8333, 0.3654], ["Si", 0.5, 1.0, 0.3654], ["Si", 0.6667, 0.3333, 0.3654], ["Si", 0.8333, 0.6667, 0.3654], ["Si", 0.8333, 0.1667, 0.3654], ["C", 0.1667, 0.6667, 0.3521], ["C", 0.3333, 0.0, 0.3521], ["C", 0.1667, 0.1667, 0.3521], ["C", 0.3333, 0.5, 0.3521], ["C", 0.5, 0.8333, 0.3521], ["C", 0.5, 0.3333, 0.3521], ["C", 0.6667, 0.6667, 0.3521], ["C", 0.8333, 0.0, 0.3521], ["C", 0.6667, 0.1667, 0.3521], ["C", 0.8333, 0.5, 0.3521], ["C", 0.0, 0.8333, 0.3521], ["C", 0.0, 0.3333, 0.3521], ["H", 0.1667, 0.6667, 0.3296], ["H", 0.3333, 0.0, 0.3296], ["H", 0.1667, 0.1667, 0.3296], ["H", 0.3333, 0.5, 0.3296], ["H", 0.5, 0.8333, 0.3296], ["H", 0.5, 0.3333, 0.3296], ["H", 0.6667, 0.6667, 0.3296], ["H", 0.8333, 0.0, 0.3296], ["H", 0.6667, 0.1667, 0.3296], ["H", 0.8333, 0.5, 0.3296], ["H", 0.0, 0.8333, 0.3296], ["H", 0.0, 0.3333, 0.3296], ["Si", 0.9993, 0.501, 0.0004], ["Si", 0.1667, 0.8338, 0.0008], ["Si", 0.0024, 0.0005, 0.9996], ["Si", 0.166, 0.3345, 0.0006], ["Si", 0.3347, 0.6696, 0.0001], ["Si", 0.34, 0.1706, 0.001], ["Si", 0.5014, 0.5031, 0.0013], ["Si", 0.6644, 0.8317, 0.0013], ["Si", 0.5044, 0.9976, 0.0002], ["Si", 0.6613, 0.3314, 0.9996], ["Si", 0.8305, 0.6693, 0.9994], ["Si", 0.8335, 0.1681, 0.9999], ["C", 0.1666, 0.6672, 0.0131], ["C", 0.3359, 0.0005, 0.0128], ["C", 0.1693, 0.1677, 0.0125], ["C", 0.3329, 0.5016, 0.0129], ["C", 0.4993, 0.8323, 0.0146], ["C", 0.5011, 0.3367, 0.0144], ["C", 0.667, 0.6678, 0.0146], ["C", 0.8348, 0.0008, 0.0124], ["C", 0.667, 0.1679, 0.0129], ["C", 0.8307, 0.5003, 0.0117], ["C", 0.9997, 0.8335, 0.013], ["C", 0.9996, 0.3343, 0.014], ["Si", 0.1668, 0.6665, 0.053], ["Si", 0.334, 0.9999, 0.0529], ["Si", 0.167, 0.1667, 0.0528], ["Si", 0.3332, 0.5005, 0.053], ["Si", 0.4996, 0.8328, 0.0535], ["Si", 0.5005, 0.3342, 0.0535], ["Si", 0.6669, 0.6667, 0.0536], ["Si", 0.8337, 0.0002, 0.0527], ["Si", 0.6668, 0.1669, 0.0529], ["Si", 0.8323, 0.4998, 0.0525], ["Si", 0.9993, 0.8331, 0.0529], ["Si", 0.9996, 0.3333, 0.0533], ["C", 0.1667, 0.5, 0.0662], ["C", 0.3333, 0.8333, 0.0662], ["C", 0.1667, 1.0, 0.0662], ["C", 0.3333, 0.3333, 0.0662], ["C", 0.5, 0.6667, 0.0662], ["C", 0.5, 0.1667, 0.0662], ["C", 0.6667, 0.5, 0.0662], ["C", 0.8333, 0.8333, 0.0662], ["C", 0.6667, 1.0, 0.0662], ["C", 0.8333, 0.3333, 0.0662], ["C", 0.0, 0.6667, 0.0662], ["C", 0.0, 0.1667, 0.0662], ["Si", 0.1667, 0.5, 0.1062], ["Si", 0.3333, 0.8333, 0.1062], ["Si", 0.1667, 1.0, 0.1062], ["Si", 0.3333, 0.3333, 0.1062], ["Si", 0.5, 0.6667, 0.1062], ["Si", 0.5, 0.1667, 0.1062], ["Si", 0.6667, 0.5, 0.1062], ["Si", 0.8333, 0.8333, 0.1062], ["Si", 0.6667, 1.0, 0.1062], ["Si", 0.8333, 0.3333, 0.1062], ["Si", 0.0, 0.6667, 0.1062], ["Si", 0.0, 0.1667, 0.1062], ["C", 0.1667, 0.6667, 0.1195], ["C", 0.3333, 0.0, 0.1195], ["C", 0.1667, 0.1667, 0.1195], ["C", 0.3333, 0.5, 0.1195], ["C", 0.5, 0.8333, 0.1195], ["C", 0.5, 0.3333, 0.1195], ["C", 0.6667, 0.6667, 0.1195], ["C", 0.8333, 0.0, 0.1195], ["C", 0.6667, 0.1667, 0.1195], ["C", 0.8333, 0.5, 0.1195], ["C", 0.0, 0.8333, 0.1195], ["C", 0.0, 0.3333, 0.1195], ["Si", 0.1667, 0.6667, 0.1593], ["Si", 0.3333, 0.0, 0.1593], ["Si", 0.1667, 0.1667, 0.1593], ["Si", 0.3333, 0.5, 0.1593], ["Si", 0.5, 0.8333, 0.1593], ["Si", 0.5, 0.3333, 0.1593], ["Si", 0.6667, 0.6667, 0.1593], ["Si", 0.8333, 0.0, 0.1593], ["Si", 0.6667, 0.1667, 0.1593], ["Si", 0.8333, 0.5, 0.1593], ["Si", 0.0, 0.8333, 0.1593], ["Si", 0.0, 0.3333, 0.1593], ["C", 1.0, 0.5, 0.1724], ["C", 0.1667, 0.8333, 0.1724], ["C", 0.0, 0.0, 0.1724], ["C", 0.1667, 0.3333, 0.1724], ["C", 0.3333, 0.6667, 0.1724], ["C", 0.3333, 0.1667, 0.1724], ["C", 0.5, 0.5, 0.1724], ["C", 0.6667, 0.8333, 0.1724], ["C", 0.5, 1.0, 0.1724], ["C", 0.6667, 0.3333, 0.1724], ["C", 0.8333, 0.6667, 0.1724], ["C", 0.8333, 0.1667, 0.1724], ["Si", 1.0, 0.5, 0.2123], ["Si", 0.1667, 0.8333, 0.2123], ["Si", 0.0, 0.0, 0.2123], ["Si", 0.1667, 0.3333, 0.2123], ["Si", 0.3333, 0.6667, 0.2123], ["Si", 0.3333, 0.1667, 0.2123], ["Si", 0.5, 0.5, 0.2123], ["Si", 0.6667, 0.8333, 0.2123], ["Si", 0.5, 1.0, 0.2123], ["Si", 0.6667, 0.3333, 0.2123], ["Si", 0.8333, 0.6667, 0.2123], ["Si", 0.8333, 0.1667, 0.2123], ["C", 0.1667, 0.6667, 0.2256], ["C", 0.3333, 0.0, 0.2256], ["C", 0.1667, 0.1667, 0.2256], ["C", 0.3333, 0.5, 0.2256], ["C", 0.5, 0.8333, 0.2256], ["C", 0.5, 0.3333, 0.2256], ["C", 0.6667, 0.6667, 0.2256], ["C", 0.8333, 0.0, 0.2256], ["C", 0.6667, 0.1667, 0.2256], ["C", 0.8333, 0.5, 0.2256], ["C", 0.0, 0.8333, 0.2256], ["C", 0.0, 0.3333, 0.2256], ["H", 0.1667, 0.6667, 0.2482], ["H", 0.3333, 0.0, 0.2482], ["H", 0.1667, 0.1667, 0.2482], ["H", 0.3333, 0.5, 0.2482], ["H", 0.5, 0.8333, 0.2482], ["H", 0.5, 0.3333, 0.2482], ["H", 0.6667, 0.6667, 0.2482], ["H", 0.8333, 0.0, 0.2482], ["H", 0.6667, 0.1667, 0.2482], ["H", 0.8333, 0.5, 0.2482], ["H", 0.0, 0.8333, 0.2482], ["H", 0.0, 0.3333, 0.2482], ["O", 0.2217, 0.1055, 0.7659], ["O", 0.9934, 0.4987, 0.611], ["Ti", 0.1455, 0.2814, 0.9006], ["O", 0.0091, 0.2079, 0.8185], ["O", 0.8468, 0.666, 0.6124], ["Ti", 0.0217, 0.2891, 0.7313], ["B", 0.6492, 0.2394, 0.717], ["O", 0.0133, 0.1871, 0.7614], ["O", 0.4384, 0.7462, 0.6998], ["O", 0.3151, 0.2227, 0.8829], ["Ti", 0.4638, 0.8279, 0.9416], ["O", 0.1475, 0.8007, 0.7789], ["O", 0.7302, 0.9437, 0.8256], ["O", 0.0004, 0.9629, 0.7896], ["Ti", 0.3045, 0.8173, 0.7005], ["Ti", 0.5811, 0.7689, 0.7325], ["B", 0.0203, 0.1789, 0.8467], ["B", 0.0297, 0.5728, 0.7284], ["O", 0.8442, 0.1821, 0.9654], ["O", 0.3281, 0.8743, 0.6653], ["O", 0.3326, 0.6614, 0.6108], ["O", 0.484, 0.2514, 0.9229], ["O", 0.7306, 0.9047, 0.7133], ["O", 0.252, 0.7971, 0.8349], ["O", 0.5056, 0.1906, 0.6507], ["O", 0.6299, 0.5615, 0.9135], ["B", 0.2279, 0.9101, 0.9435], ["O", 0.975, 0.0499, 0.6999], ["Ti", 0.6529, 0.6619, 0.9464], ["O", 0.9842, 0.8818, 0.7324], ["O", 0.5094, 0.9296, 0.8072], ["O", 0.8115, 0.0366, 0.6547], ["Ti", 0.2931, 0.5057, 0.632], ["O", 0.7281, 0.8179, 0.8681], ["B", 0.8962, 0.6802, 0.6399], ["O", 0.9846, 0.9897, 0.6117], ["O", 0.5049, 0.5808, 0.7116], ["O", 0.4769, 0.9937, 0.6121], ["O", 0.6818, 0.8316, 0.6123], ["O", 0.033, 0.355, 0.9123], ["O", 0.1351, 0.6633, 0.711], ["B", 0.8444, 0.0381, 0.707], ["O", 0.3451, 0.6861, 0.965], ["Ti", 0.5349, 0.7167, 0.8821], ["B", 0.0767, 0.0362, 0.9398], ["B", 0.7769, 0.4921, 0.7339], ["O", 0.0222, 0.4543, 0.7403], ["O", 0.7501, 0.3841, 0.7154], ["O", 0.4663, 0.0442, 0.8776], ["O", 0.3169, 0.4126, 0.9177], ["Ti", 0.3366, 0.8517, 0.8719], ["O", 0.2891, 0.2463, 0.6723], ["O", 0.5116, 0.5137, 0.9668], ["Ti", 0.9999, 0.34, 0.9497], ["Ti", 0.3113, 0.9641, 0.6337], ["O", 0.6718, 0.5017, 0.7481], ["O", 0.6358, 0.6967, 0.7621], ["O", 0.9728, 0.6199, 0.6509], ["B", 0.7048, 0.6199, 0.7649], ["O", 0.4253, 0.2799, 0.7242], ["O", 0.2189, 0.0301, 0.8145], ["O", 0.5836, 0.7705, 0.9205], ["O", 0.92, 0.6046, 0.736], ["B", 0.512, 0.2388, 0.6233], ["Ti", 0.3364, 0.0759, 0.8976], ["B", 0.1563, 0.0455, 0.791], ["Ti", 0.3748, 0.1156, 0.7452], ["O", 0.1653, 0.8302, 0.9665], ["O", 0.5051, 0.8268, 0.851], ["O", 0.6298, 0.3152, 0.9651], ["O", 0.6392, 0.3298, 0.6111], ["O", 0.3743, 0.1725, 0.6111], ["O", 0.3413, 0.9195, 0.9292], ["O", 0.5942, 0.175, 0.7424], ["Ti", 0.29, 0.9067, 0.806], ["O", 0.7607, 0.1201, 0.7823], ["O", 0.8325, 0.1629, 0.612], ["O", 0.0505, 0.1132, 0.9205], ["O", 0.523, 0.9832, 0.9663], ["O", 0.4583, 0.4949, 0.6129], ["O", 0.1785, 0.0301, 0.701], ["B", 0.4975, 0.2526, 0.9516], ["O", 0.3359, 0.9498, 0.727], ["O", 0.1886, 0.0144, 0.6519], ["O", 0.861, 0.7647, 0.6566], ["O", 0.1409, 0.5289, 0.6505], ["B", 0.2181, 0.0991, 0.6744], ["O", 0.2026, 0.899, 0.8822], ["Ti", 0.5776, 0.0337, 0.7713], ["O", 0.6474, 0.8174, 0.9672], ["B", 0.0426, 0.9812, 0.7114], ["O", 0.813, 0.679, 0.9652], ["O", 0.5911, 0.1603, 0.6933], ["O", 0.4296, 0.0709, 0.7807], ["B", 0.5794, 0.8969, 0.8279], ["O", 0.0115, 0.0016, 0.9652], ["O", 0.3681, 0.1831, 0.9667], ["B", 0.44, 0.6239, 0.6912], ["Ti", 0.9896, 0.8002, 0.7657], ["O", 0.1739, 0.9928, 0.9309], ["O", 0.5134, 0.8644, 0.7521], ["O", 0.4636, 0.5348, 0.871], ["B", 0.7948, 0.1367, 0.6395], ["O", 0.822, 0.6701, 0.7824], ["O", 0.1517, 0.3354, 0.9663], ["O", 0.1738, 0.837, 0.6106], ["O", 0.1672, 0.3455, 0.6121], ["B", 0.0394, 0.5499, 0.6378], ["Ti", 0.9075, 0.0864, 0.7919], ["B", 0.7982, 0.93, 0.8512], ["O", 0.2004, 0.3531, 0.7169], ["B", 0.6193, 0.1914, 0.6653], ["O", 0.3748, 0.743, 0.8973], ["Ti", 0.8358, 0.8978, 0.6356], ["Ti", 0.4596, 0.4083, 0.9], ["O", 0.3834, 0.5316, 0.6697], ["Ti", 0.3605, 0.3698, 0.7019], ["O", 0.1149, 0.2875, 0.8624], ["O", 0.0007, 0.4945, 0.9658], ["O", 0.8492, 0.1658, 0.7128], ["O", 0.9344, 0.0407, 0.8569], ["O", 0.7413, 0.2151, 0.6528]]}, "definitions": "The barrier for holes is the channel's valence edge less the insulator's, and that for electrons is the insulator's conduction edge less the channel's. By our own rule, the glass's valence edge passes over one filled level for every 20 anions, which in oxides usually puts it 0.2 to 0.7 eV under the highest, and with nitrogen can put it further. Its conduction edge passes over up to as many empty levels that are spread over fewer than ten atoms.", "run_times": ["r²SCAN and HSE06 on the channel's crystal (8 atoms): 8 s on 16 vCPUs (Intel Xeon).", "melt, quench and vibrations of the glass with PET-MAD, 6 runs (110 atoms): 1,914 to 2,860 s each on 4 vCPUs (AMD EPYC).", "r²SCAN relaxation of the glass in the DFT code, 6 runs (110 atoms): 242 to 987 s each on 16 vCPUs (AMD EPYC, Intel Xeon).", "levels of the glass in the DFT code, once with HSE06 and twice with dielectric-dependent PBE0, 6 runs (110 atoms): 272 to 730 s each on 16 vCPUs (AMD EPYC, Intel Xeon).", "melt and quench of the insulator on the channel with PET-MAD, 10 runs (290 atoms): 755 to 3,116 s each on 16 vCPUs (AMD EPYC, Intel Xeon).", "r²SCAN relaxation of the stack in the DFT code, 10 runs (386 atoms): 198 to 792 s each on 16 vCPUs (Intel Xeon)."]}